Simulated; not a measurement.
{"material": "amorphous SiO₂/largely crystalline HfO₂ with an oxide layer of 75% Ge and 25% In", "family": "dipole layers between amorphous silica and largely crystalline hafnia", "design": {"dopant": "In", "codopant": "Ge", "share": 75}, "added_cations_1e14_per_cm2": {"Ge": 5.44, "In": 1.81}, "method": "Learned potentials made this structure. NEP89 quenched the two films, and PET-MAD relaxed them, and then, with every mass set to 25 u, melted the middle of the stack at 5000 K, held it at 3200 K for 4.5 ps, cooled it to 1400 K in 9 ps and then to 100 K, and relaxed it. r²SCAN at 500 eV (PAW, Γ point, dipole correction) then relaxed it for up to 12 steps, towards 0.12 eV/Å. Atoms tagged 0 stayed where the potentials put them, and those tagged 2 moved as one body. The undoped stacks' and crystalline oxides' values were calculated beforehand in the DFT code, with the same PAW files. A threshold shift is the vacuum step of a blank, which is the same stack with a layer of HfO₂, less this stack's.", "check_against_measurements": "This method missed its check: for six elements, differences between mean shifts were 0.32 V off, where 0.25 was allowed and predicting no change gives 0.44. That supports a large change's direction, and not its size. The other quantities are unchecked. No measured shift was compared for Ge. No measured shift was compared for In.", "limits": "There is no silicon channel, gate metal or fixed charge, and the layer was put at the interface by hand. The potentials have no explicit long-range electrostatics. PET-MAD's energies favour large dipoles more than r²SCAN's do, so it probably exaggerates differences between layers. The slab's free faces can set its gap. The melt's height is fixed by an assumed volume for each oxide, which the added thickness mostly repeats.", "note": "This is one small glass. Its step scatters from glass to glass by 0.6 to 1.2 V, depending on the layer, so only the mean of many is a prediction. A state's shares are as the DFT code divides it among the atoms, and another division would give other shares.", "zero_of_the_shifts": "The blank only adds HfO₂ to HfO₂, which should shift nothing, yet its vacuum step lies 0.26 ± 0.05 V from that of the stack with no layer, for an unknown cause. So the zero of these shifts is unsure by about that much, and those from the blank were mostly more negative than the measured ones. This layer's mean shift is negative from the blank and positive from the stack with no layer, so the calculation doesn't show which way it moves a threshold.", "threshold_shift_of_all_cells_V": {"mean": -0.107, "standard_error": 0.071, "cells": 124, "mean_from_the_stack_with_no_layer": 0.168}, "r2SCAN": {"vacuum_step_hafnia_less_silica_eV": -1.793, "slab_gap_eV": 3.941, "highest_filled_state_shares": {"O": 0.96, "Si": 0.0, "Hf": 0.04, "Ge": 0.0, "In": 0.0}, "lowest_empty_state_shares": {"O": 0.6, "Si": 0.02, "Hf": 0.11, "Ge": 0.11, "In": 0.15}, "threshold_shift_V": 0.503, "largest_force_left_eV_per_angstrom": 0.189, "dopants": {"Ge": {"effective_coordination_number": 4.14, "oxygen_bond_angstrom": 1.767, "share_of_its_oxygens_on_Si": 0.25, "share_of_its_oxygens_on_Hf": 0.5}, "In": {"effective_coordination_number": 4.43, "oxygen_bond_angstrom": 2.085, "share_of_its_oxygens_on_Si": 0.43, "share_of_its_oxygens_on_Hf": 0.57}}, "Si_O_Si_bridges": 43, "oxygens_on_one_Si": 10, "O_O_bonds": 0}, "structure_from_the_learned_potentials": {"cell_angstrom": [10.5, 10.5, 29.0], "elements": "O Si O Si O O O Si Si Si Si O O O O O O O Si O O O O O O O O Si Si O O O Si Si Si Si O O O O O Si O Si Si O O Si O O O Si Si Si O O Si O O O O O O O O O O Si Si O O Si O O O Hf Hf O O O O Hf Hf O O Hf O O O Hf Hf O Hf O O O O O O Hf Hf Hf O Hf Hf O O O O O O O O O Hf Hf Hf O O O O Hf Hf O O O Hf O O Hf O Hf Hf O Hf O O O O Hf O O O O O Ge O In Ge O O O O O O In O Ge O Ge O O O O Ge O Ge", "tags": "00011100100010000111001100100010110000110000111000011111110011111011111012211122112222122111112111222211121111111112222122222211112121212212222211111111111111111111111", "positions_angstrom": [[5.39, 8.342, 5.743], [2.246, 3.444, 5.827], [2.34, 6.485, 7.811], [2.657, 9.233, 11.268], [9.193, 5.314, 10.585], [6.874, 7.052, 12.498], [1.194, 2.421, 5.109], [0.856, 8.887, 6.325], [7.882, 4.568, 9.982], [4.861, 2.137, 6.441], [2.404, 6.354, 6.182], [0.125, 1.775, 7.434], [9.738, 9.445, 10.258], [1.341, 10.381, 5.888], [5.27, 7.155, 8.058], [6.27, 3.005, 6.453], [5.158, 4.375, 8.302], [3.426, 2.984, 10.216], [2.506, 1.694, 10.684], [4.386, 6.075, 11.783], [3.773, 2.955, 5.534], [7.704, 4.504, 8.337], [2.191, 6.588, 13.616], [3.017, 4.064, 12.983], [3.962, 6.274, 5.813], [1.108, 8.76, 7.923], [2.498, 8.105, 10.057], [6.443, 4.4, 7.306], [5.823, 9.786, 6.356], [7.312, 9.922, 5.768], [9.497, 10.322, 12.782], [1.628, 7.661, 5.587], [9.717, 4.322, 14.112], [7.09, 1.833, 10.812], [0.986, 2.712, 8.414], [5.941, 8.342, 8.914], [6.418, 5.698, 6.314], [5.719, 9.681, 7.985], [3.123, 0.195, 10.688], [3.781, 8.953, 12.446], [4.353, 1.982, 7.992], [0.433, 1.247, 5.931], [5.031, 0.62, 5.883], [8.786, 10.09, 6.32], [10.081, 9.193, 11.835], [7.588, 0.418, 10.206], [5.452, 7.964, 10.419], [1.553, 7.498, 8.824], [9.752, 8.802, 6.057], [9.444, 0.815, 5.468], [1.853, 4.984, 5.492], [1.696, 3.162, 13.183], [0.214, 5.246, 10.038], [5.834, 6.632, 11.308], [1.204, 9.243, 11.972], [1.831, 1.943, 12.136], [8.389, 6.994, 13.123], [5.821, 2.373, 10.016], [0.121, 3.906, 9.061], [8.699, 10.322, 7.936], [7.556, 8.399, 9.176], [6.591, 5.411, 10.526], [8.69, 5.425, 13.52], [0.27, 6.667, 9.269], [1.366, 1.673, 9.566], [2.088, 3.343, 7.426], [1.558, 5.33, 10.997], [8.412, 9.772, 9.406], [4.667, 3.037, 9.153], [8.125, 3.067, 10.578], [6.759, 1.66, 12.376], [5.295, 6.881, 6.456], [9.515, 7.685, 12.177], [7.644, 0.51, 23.887], [7.316, 9.26, 22.073], [4.396, 5.598, 19.861], [7.294, 0.431, 18.737], [0.56, 7.436, 20.216], [10.085, 0.515, 23.836], [4.787, 9.267, 21.877], [5.849, 9.399, 18.297], [2.839, 1.613, 15.829], [0.953, 4.01, 22.362], [2.393, 4.009, 23.889], [4.834, 7.515, 23.836], [8.79, 5.76, 23.462], [8.557, 7.592, 19.986], [7.644, 4.01, 23.891], [2.066, 2.26, 22.074], [9.991, 2.346, 19.734], [7.472, 8.974, 15.691], [6.388, 2.251, 18.414], [6.998, 7.601, 18.627], [8.511, 3.905, 17.037], [2.394, 0.509, 23.888], [7.665, 5.693, 18.738], [1.281, 0.67, 16.53], [0.712, 0.611, 20.065], [7.316, 2.262, 22.075], [3.538, 5.76, 23.463], [3.539, 9.259, 23.462], [6.203, 4.012, 22.364], [9.048, 1.377, 18.138], [9.475, 5.659, 19.906], [9.749, 9.195, 19.781], [2.066, 9.26, 22.074], [3.421, 3.933, 19.59], [5.83, 7.587, 20.288], [0.005, 5.922, 18.154], [0.448, 4.07, 20.271], [3.485, 1.701, 17.725], [5.912, 4.093, 20.092], [8.507, 3.701, 19.711], [4.494, 5.999, 15.212], [4.593, 2.289, 19.616], [0.952, 0.51, 22.363], [8.79, 2.261, 23.464], [10.085, 4.016, 23.833], [10.039, 2.267, 21.878], [8.566, 0.288, 20.232], [7.644, 7.51, 23.888], [0.954, 7.51, 22.36], [8.789, 9.26, 23.463], [2.394, 7.509, 23.886], [10.038, 9.27, 21.877], [10.037, 5.769, 21.877], [4.477, 9.235, 19.778], [0.589, 9.162, 18.276], [5.884, 0.501, 20.253], [1.748, 7.499, 18.472], [2.066, 5.759, 22.074], [2.002, 0.279, 18.486], [6.203, 7.51, 22.362], [3.414, 0.541, 19.965], [6.203, 0.51, 22.362], [8.25, 9.15, 17.863], [7.316, 5.76, 22.076], [10.085, 7.515, 23.833], [3.07, 9.132, 18.243], [3.539, 2.259, 23.464], [4.788, 2.266, 21.88], [4.834, 4.014, 23.835], [4.834, 0.512, 23.834], [4.787, 5.769, 21.879], [1.676, 2.719, 14.734], [10.156, 4.552, 17.096], [6.816, 7.182, 16.525], [8.222, 1.124, 13.592], [2.959, 6.906, 15.179], [3.294, 8.618, 15.212], [2.159, 6.633, 16.692], [5.947, 4.286, 17.018], [5.026, 6.509, 18.143], [5.931, 9.356, 14.537], [3.204, 7.274, 19.88], [9.814, 1.714, 16.292], [3.833, 0.653, 14.476], [5.561, 5.907, 16.576], [0.319, 3.996, 12.961], [7.194, 3.946, 18.371], [8.313, 0.344, 15.525], [0.467, 3.073, 17.651], [8.456, 7.901, 14.469], [9.139, 2.82, 14.53], [4.252, 9.513, 14.052], [10.458, 4.952, 15.426], [2.786, 5.623, 12.258]]}, "structure_after_r2SCAN": {"cell_angstrom": [10.5, 10.5, 29.0], "elements": "O Si O Si O O O Si Si Si Si O O O O O O O Si O O O O O O O O Si Si O O O Si Si Si Si O O O O O Si O Si Si O O Si O O O Si Si Si O O Si O O O O O O O O O O Si Si O O Si O O O Hf Hf O O O O Hf Hf O O Hf O O O Hf Hf O Hf O O O O O O Hf Hf Hf O Hf Hf O O O O O O O O O Hf Hf Hf O O O O Hf Hf O O O Hf O O Hf O Hf Hf O Hf O O O O Hf O O O O O Ge O In Ge O O O O O O In O Ge O Ge O O O O Ge O Ge", "tags": "00011100100010000111001100100010110000110000111000011111110011111011111012211122112222122111112111222211121111111112222122222211112121212212222211111111111111111111111", "positions_angstrom": [[5.39, 8.342, 5.743], [2.246, 3.444, 5.827], [2.34, 6.485, 7.811], [2.569, 9.19, 11.24], [9.148, 5.341, 10.547], [6.821, 6.927, 12.499], [1.194, 2.421, 5.109], [0.856, 8.887, 6.325], [7.849, 4.552, 9.984], [4.861, 2.137, 6.441], [2.404, 6.354, 6.182], [0.125, 1.775, 7.434], [9.709, 9.294, 10.278], [1.341, 10.381, 5.888], [5.27, 7.155, 8.058], [6.27, 3.005, 6.453], [5.158, 4.375, 8.302], [3.567, 2.914, 10.295], [2.566, 1.668, 10.702], [4.295, 6.066, 11.784], [3.773, 2.955, 5.534], [7.704, 4.504, 8.337], [1.781, 6.657, 13.379], [2.912, 4.126, 13.028], [3.962, 6.274, 5.813], [1.108, 8.76, 7.923], [2.476, 8.059, 10.055], [6.443, 4.4, 7.306], [5.823, 9.786, 6.356], [7.312, 9.922, 5.768], [9.4, 10.167, 12.817], [1.628, 7.661, 5.587], [9.533, 4.005, 14.045], [7.113, 1.819, 10.742], [0.986, 2.712, 8.414], [5.941, 8.342, 8.914], [6.418, 5.698, 6.314], [5.719, 9.681, 7.985], [3.088, 0.131, 10.673], [3.669, 8.804, 12.383], [4.353, 1.982, 7.992], [0.433, 1.247, 5.931], [5.031, 0.62, 5.883], [8.786, 10.09, 6.32], [10.011, 9.052, 11.864], [7.685, 0.392, 10.241], [5.461, 7.932, 10.419], [1.553, 7.498, 8.824], [9.752, 8.802, 6.057], [9.444, 0.815, 5.468], [1.853, 4.984, 5.492], [1.7, 3.094, 13.222], [0.169, 5.247, 10.004], [5.765, 6.572, 11.3], [1.13, 9.198, 11.97], [1.931, 1.893, 12.171], [8.314, 6.785, 13.157], [5.979, 2.338, 9.777], [0.121, 3.906, 9.061], [8.699, 10.322, 7.936], [7.552, 8.38, 9.151], [6.517, 5.342, 10.52], [8.608, 5.193, 13.442], [0.259, 6.675, 9.256], [1.426, 1.725, 9.585], [2.088, 3.343, 7.426], [1.506, 5.243, 10.951], [8.436, 9.727, 9.396], [4.709, 3.024, 9.138], [8.142, 3.076, 10.638], [6.562, 1.619, 12.24], [5.295, 6.881, 6.456], [9.455, 7.564, 12.292], [6.467, 0.334, 23.761], [6.139, 9.084, 21.948], [3.371, 5.391, 19.691], [6.242, 0.286, 18.578], [-0.514, 7.283, 20.047], [8.908, 0.338, 23.71], [3.61, 9.09, 21.752], [4.858, 9.197, 18.203], [2.313, 1.076, 15.721], [-0.224, 3.833, 22.237], [1.216, 3.832, 23.763], [3.657, 7.338, 23.71], [7.613, 5.584, 23.337], [7.498, 7.393, 19.853], [6.467, 3.833, 23.765], [0.89, 2.083, 21.949], [8.913, 2.118, 19.628], [7.097, 8.648, 15.632], [5.464, 2.177, 18.247], [5.97, 7.396, 18.513], [7.919, 3.682, 16.777], [1.217, 0.332, 23.763], [6.781, 5.492, 18.448], [0.516, 0.441, 16.32], [-0.388, 0.4, 19.967], [6.139, 2.085, 21.95], [2.361, 5.583, 23.338], [2.362, 9.082, 23.337], [5.026, 3.835, 22.238], [8.008, 1.21, 17.956], [8.497, 5.484, 19.729], [8.694, 9.027, 19.627], [0.889, 9.084, 21.948], [2.386, 3.771, 19.238], [4.735, 7.392, 20.134], [-0.763, 5.651, 18.047], [-0.647, 3.882, 20.175], [2.73, 1.426, 17.606], [4.749, 3.887, 20.131], [7.489, 3.524, 19.472], [3.683, 5.897, 15.089], [3.602, 2.184, 19.484], [-0.224, 0.334, 22.237], [7.613, 2.084, 23.338], [8.908, 3.839, 23.707], [8.862, 2.091, 21.753], [7.482, 0.132, 20.078], [6.468, 7.333, 23.762], [-0.223, 7.334, 22.235], [7.612, 9.083, 23.337], [1.217, 7.332, 23.761], [8.861, 9.093, 21.751], [8.86, 5.592, 21.752], [3.434, 9.116, 19.636], [-0.431, 9.059, 18.137], [4.804, 0.362, 20.082], [0.734, 7.389, 18.271], [0.889, 5.582, 21.948], [0.979, 0.204, 18.386], [5.026, 7.334, 22.237], [2.33, 0.428, 19.87], [5.026, 0.333, 22.236], [7.308, 8.973, 17.781], [6.14, 5.583, 21.951], [8.908, 7.339, 23.708], [2.047, 9.059, 18.124], [2.362, 2.083, 23.339], [3.612, 2.089, 21.754], [3.657, 3.838, 23.71], [3.658, 0.335, 23.709], [3.61, 5.592, 21.753], [1.719, 2.606, 14.761], [9.592, 4.199, 17.066], [5.985, 7.053, 16.382], [7.908, 0.82, 13.426], [2.284, 6.973, 15.042], [2.859, 8.633, 15.126], [1.268, 6.787, 16.423], [5.352, 4.09, 16.543], [4.192, 6.144, 17.962], [5.666, 9.047, 14.38], [2.173, 7.067, 19.609], [9.098, 1.425, 16.229], [3.698, 0.513, 14.42], [4.812, 5.71, 16.363], [0.237, 3.762, 12.991], [6.487, 3.727, 17.923], [7.812, 0.038, 15.337], [-0.342, 2.657, 17.798], [8.275, 7.531, 14.61], [8.867, 2.524, 14.368], [4.013, 9.366, 13.99], [10.186, 4.499, 15.47], [2.665, 5.637, 12.228]]}, "run_times": ["melt and quench of 2 cells with the learned potential PET-MAD, 64 runs (167 atoms): 2,345 to 8,513 s each on 4 vCPUs (AMD EPYC, Intel Xeon).", "r²SCAN relaxation, 126 runs (167 atoms): 116 to 744 s each on 16 vCPUs (AMD EPYC, Intel Xeon).", "HSE06 single point, 4 runs (167 atoms): 436 to 985 s each on 16 vCPUs (AMD EPYC, Intel Xeon).", "r²SCAN relaxation (167 atoms): 988 s on 16 vCPUs (Intel Xeon)."]}